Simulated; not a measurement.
{"formula": "Ti2Zn", "space_group": "I4/mmm", "property": "electron–phonon coupling and superconductivity", "method": {"name": "Harmonic phonons and their coupling to the electrons by linear response in r²SCAN, without spin–orbit coupling, and then the isotropic Eliashberg equations, with an assumed μ* of 0.13, the conventional value (arXiv:cond-mat/9604124), which we take at the phonons' root mean square energy", "program": "dft", "known_error": "In our tests on 39 superconductors it gave 0.3 to 5.5 times the measured transition temperature, and typically 1.3 times, on 20 its λ was typically 1.5 times the value inferred from experiment, and a few metals that hardly superconduct, or don't, got transitions of up to 12 K."}, "notes": ["The mesh of phonons stands for a supercell 12 Å wide. The electrons' smearing of 0.4 eV, with which the phonons were calculated, can hide a weak charge-density wave. For the sums over the Fermi surface, the phonons and their coupling were interpolated onto a much denser mesh.", "Spin fluctuations are left out, and if they are strong here they would lower the transition, or remove it.", "Our own script gets the gap at 0 K, which is Δ and not 2Δ, from the isotropic transition by Mitrović's fit, the coherence length from that gap, and the penetration depth from λ and the plasma energy, as means over directions for a crystal without defects."], "values": {"electron_phonon_coupling_lambda": 0.61, "lambda_by_the_element_that_moves": {"Ti": 0.38, "Zn": 0.24}, "three_lowest_branches_share_of_lambda_percent": 49, "most_strongly_coupled_share_of_the_zone_that_gives_half_of_lambda_percent": 38, "superconducting_temperature_K": 3.0, "superconducting_temperature_at_other_mu_star_K": {"0.10": 4.4, "0.16": 1.9}, "superconducting_temperature_anisotropic_K": 3.5, "superconducting_temperature_by_mcmillans_formula_K": 3.4, "superconducting_temperature_by_allen_and_dynes_formula_K": 3.5, "superconducting_gap_meV": 0.46, "gap_spread_percent": 63, "london_penetration_depth_nm": 65, "coherence_length_nm": 89, "sommerfeld_coefficient_with_phonon_enhancement_mJ_per_K2_per_mol_of_formula_units": 11, "states_of_both_spins_at_fermi_level_per_eV_per_atom": 0.92, "plasma_energy_eV": 3.9, "root_mean_square_fermi_speed_1e6_m_per_s": 0.32, "coupling_weighted_logarithmic_mean_phonon_energy_meV": 17, "coupling_weighted_root_mean_square_phonon_energy_meV": 22, "lambda_times_mean_square_phonon_energy_meV2": 290, "phonon_energy_below_which_half_of_lambda_lies_meV": 20, "highest_phonon_energy_meV": 37}, "structure": {"cell": {"a": 3.023, "c": 10.554}, "sites": [["Ti", "4e", 0, 0, 0.3364], ["Zn", "2a", 0, 0, 0]], "relaxed_in": "r²SCAN", "starting_structure": "a calculated one from the Materials Project"}, "ground_state": {"method": "r²SCAN", "program": "dft", "energy_above_hull_meV_per_atom": 0, "magnetic_order": "none"}, "notes_on_the_results": {"notes": ["The anisotropic transition temperature is from equations that let the gap vary over the Fermi surface, and follow the density of states away from the Fermi level. At a quarter of that temperature, the middle 90% of the states at the Fermi level have gaps of 0.32 to 0.64 meV, a spread of 63% of their mean.", "With an eighth of the points on the mesh for the Fermi surface, λ comes out 2% higher, and the transition 0.2 K higher. The full mesh's density of states is within 3% of the converged one. The phonons' own mesh wasn't refined. At q = (0.5, 0, 0.5) in the reciprocal axes of the cell that is given, where a distortion would double the primitive cell, the phonons are merely interpolated, so an instability there could be missed."]}, "run_times": {"this_property": ["r²SCAN single point (3 atoms, 243 k-points): 4 s on 4 vCPUs (AMD EPYC).", "r²SCAN relaxation (3 atoms, 800 k-points, 4 steps): 8 s on 4 vCPUs (AMD EPYC).", "r²SCAN relaxation (3 atoms, 4,608 k-points, 4 steps): 7 s on 16 vCPUs (AMD EPYC).", "r²SCAN DFPT electron–phonon coupling with its ground state, Boltzmann resistivity and Eliashberg equations (3 atoms, 864 k-points, 32-point q-mesh, 16,384-point fine k- and q-mesh): 34 min on 16 vCPUs (AMD EPYC).", "Together these used 9.0 vCPU-hours."]}}